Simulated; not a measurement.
{"formula": "Sc2CoGa", "space_group": "P4/mmm", "property": "magnetic moments under pressure", "method": {"name": "r²SCAN, from cells of slightly less and more volume with the shape and atoms relaxed, at 0 K", "program": "dft", "known_error": "In our tests of r²SCAN on three strongly magnetic metals, the net moment's fall with pressure was within 12% of the measured one in two of them, but three times too small in YFe₂, and in 29 crystals whose d ln m/d ln V was 1 or more, another meta-GGA found no magnetic order in half, and typically differed by a factor of two in the rest."}, "notes": ["The remaining notes are on the crystal's structure and ground state.", "r²SCAN can give a metal moments that are too large, or that the real one lacks, and can choose the wrong order."], "values": {"log_moment_slope_with_log_volume": 1.09, "hydrostatic_bulk_modulus_GPa": 92.2}, "structure": {"cell": {"a": 3.247, "c": 6.553}, "sites": [["Sc", "2g", 0, 0, 0.2312], ["Co", "1c", 0.5, 0.5, 0], ["Ga", "1d", 0.5, 0.5, 0.5]], "relaxed_in": "r²SCAN", "starting_structure": "a calculated one from the Alexandria database"}, "ground_state": {"method": "r²SCAN", "program": "dft", "energy_above_hull_meV_per_atom": 0, "magnetic_order": "antiferromagnetic"}, "notes_on_the_results": {"notes": ["With 2% less and more volume (steps of 0.02 in ln V), and the shape and atoms relaxed, in the same magnetic order, the pressure changes by +1.92 and −1.77 GPa, which is a bulk modulus of 92.2 GPa. Each 1% of volume changes a by 0.33% and c by 0.34%.", "The integral of the spin density's size, which is 0.55 μB per atom, changes by −2.22% when squeezed and by +2.15% when stretched, so d ln m/d ln V is 1.09."]}, "run_times": {"this_property": ["r²SCAN relaxation in a fixed cell, 5 runs (8 atoms, 676 k-points, spin-polarised): from 10 s (1 step) to 17 s (3 steps) on 16 vCPUs (AMD EPYC), summing to 64 s."]}}